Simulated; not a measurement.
{"formula": "AgPS", "space_group": "Pnma", "property": "point defect", "of": {"defect": "N on S's site"}, "method": {"name": "HSE06 supercell at one k-point, with the atoms held where r²SCAN left them after a search in PBEsol, and corrected for its size", "program": "VASP 6.6.1, with our DFT code for the band gap and the permittivities, and pydefect 0.10.1 for the correction"}, "notes": ["Only the nearest neighbours are listed, so longer bonds may be left out.", "A shallow level's depth isn't the hybrid's own, since the model takes its mass and permittivity from the study in r²SCAN.", "The remaining notes are on the crystal's structure and ground state.", "r²SCAN puts Cu's and Ag's filled d levels too high, so such a compound's gap is typically 0.6 to 1.1 eV too narrow, and can close."], "caution": "Some of these results are doubtful; see the notes after them.", "structure": {"cell": {"a": 11.992, "b": 3.541, "c": 5.878}, "sites": [["Ag", "4c", 0.1468, 0.25, 0.0913], ["P", "4c", 0.0013, 0.25, 0.3739], ["S", "4c", 0.3428, 0.25, 0.2666]], "relaxed_in": "r²SCAN", "starting_structure": "a calculated one from the Alexandria database"}, "values": {"host_band_gap_eV": 0.89, "stable_charges": [0, -1], "transition_levels": [{"charges": "0/-1", "above_valence_band_eV": 0.05, "below_conduction_band_eV": 0.84, "kind": "shallow acceptor"}]}, "ground_state": {"method": "r²SCAN", "program": "our DFT code", "energy_above_hull_meV_per_atom": 35, "magnetic_order": "none"}, "notes_on_the_results": {"notes": ["Charges from +1 to −1 were calculated, in a supercell of 72 atoms whose images lie 11.8 Å apart. There, at one mean-value k-point, away from Γ, VASP relaxed ten defect structures with PBEsol, and then, with r²SCAN, the best at each charge that the defect held. A relaxation stops, often at its first step in the second functional, once it is predicted to gain under 4 meV more in the first or 8 meV in the second, and that gain is counted. One that runs out of steps may have up to 50 meV left. The size correction (after Kumagai and Oba) uses a static permittivity of 9.6 to 10.6 by axis, from our DFT code's perturbation theory with r²SCAN. That functional gives this crystal a direct gap of only 0.49 eV, so the permittivity is a rough one, from a coarse k-mesh that avoids the points of high symmetry.", "VASP then ran HSE06 on two of the defect's structures and on the perfect cell, with the atoms held. Those are the states that were stable in r²SCAN or might become so, and the hybrid hasn't tested any other charge. The valence-band top is the perfect cell's highest level, moved by r²SCAN's step from its k-point to the true top, and the gap of 0.9 eV is HSE06's by our DFT code.", "As the Fermi level rises through the gap, the defect's charge goes from 0 to −1. (0/−1) is shallow: no deeper state of its hole was found, and a hydrogen-like model with a calculated band mass of 0.38 free-electron masses binds it by roughly 0.05 eV. No positive state was found to be stable in the gap.", "Counting from the valence-band top, the study from r²SCAN's energies, in the same gap, has (0/−1) shallow, about 0.05 eV from the valence-band top by a hydrogen-like model.", "At a charge of −1, it has 1 P at 1.59 Å, where S had 1 P at 2.07 Å."], "on_the_method": {"known_error": "Only two deep acceptors' levels were checked, which were 0.06 and 0.13 eV deeper than measured."}}, "run_times": {"this_property": ["Our DFT code, r²SCAN single point (12 atoms, 48 k-points): 8 s on 4 vCPUs (AMD EPYC).", "Our DFT code, HSE06 single point with band energies (12 atoms, 64 k-points, bands at 1 k-point): 65 s on 16 vCPUs (AMD EPYC).", "Our DFT code, HSE06 single point (12 atoms, 64 k-points): 46 s on 16 vCPUs (AMD EPYC).", "Our DFT code, r²SCAN single point with band energies (12 atoms, 120 k-points, bands at 4 k-points): 10 s on 4 vCPUs (AMD EPYC).", "Our DFT code, r²SCAN DFPT permittivity and Born charges with their ground state (12 atoms, 30 k-points): 1.8 min on 16 vCPUs (AMD EPYC).", "Our DFT code, r²SCAN DFPT Γ-point phonons with their ground state (12 atoms, 30 k-points): 6.3 min on 16 vCPUs (AMD EPYC).", "pydefect, finite-size charge corrections, 10 runs: 2 to 3 s each on 4 vCPUs (AMD EPYC), summing to 27 s.", "Its runs, timed or not, include those on the perfect crystal, and the semilocal search for the defect's structures."]}}